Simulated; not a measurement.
{"formula": "CaYbGe2N4", "space_group": "I-4", "property": "magnetic ground state among collinear orders", "method": {"name": "r²SCAN", "program": "dft", "known_error": "On compounds of Ce, Yb and the actinides in our tests, it told rightly whether a magnet has a net moment or is an antiferromagnet in 29 of 41, and gave moments to 30 of 43 that have no magnetic order. Its competing phases and elements may have used any of our builds. Put on one zero, their energies agreed within 0.13 meV per atom in nine of ten, but about one magnetic run in fifty ended in another state."}, "notes": ["The values leave out spin–orbit coupling.", "r²SCAN binds trivalent Yb too weakly, by about 0.6 eV for each Yb atom beyond its usual error, and divalent YbCl₂ by 0.4, in our tests against measurement.", "r²SCAN puts ytterbium's filled 4f states too high, so the real gap may be much wider than r²SCAN's.", "With spin–orbit coupling a gap in r²SCAN is usually too narrow, so it needn't be nearer the real one than the gap without."], "values": {"magnetic_order": "none", "kind_of_order_is_decided_in_this_method": true, "net_moment_μB_per_formula_unit": 0.0}, "structure": {"cell": {"a": 5.414, "c": 7.187}, "sites": [["Ca", "2a", 0, 0, 0], ["Yb", "2c", 0, 0.5, 0.25], ["Ge", "2b", 0, 0, 0.5], ["Ge", "2d", 0, 0.5, 0.75], ["N", "8g", 0.1713, 0.2499, 0.6248]], "relaxed_in": "r²SCAN", "starting_structure": "a calculated one from the Open Quantum Materials Database"}, "ground_state": {"method": "r²SCAN", "program": "dft", "energy_above_hull_meV_per_atom": 54}, "notes_on_the_results": {"notes": ["No moments survive from a start with parallel spins.", "Spin–orbit coupling takes the ground state's density of states at the Fermi level from 0.00 to 0.93 per eV per atom."]}}